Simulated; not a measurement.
{"formula": "Ca8P5Se", "space_group": "I-4", "property": "electric field gradients and quadrupole couplings", "method": {"name": "r²SCAN", "program": "dft", "known_error": "In our tests on 74 crystals, 83 quadrupole couplings of various elements lay typically 10% from the measured ones, and within 25% four times in five, though small ones can be far off."}, "notes": ["The gradients are for atoms at rest. Vzz is the tensor's principal value of largest size. A coupling is the size of eQVzz/h, for the isotope's tabulated quadrupole moment Q (Stone, IAEA, INDC(NDS)-0833, 2021). A site's number counts its element's sites in the structure's order."], "caution": "Some of these results are doubtful; see the notes after them.", "structure": {"cell": {"a": 8.742, "c": 8.737}, "sites": [["Ca", "8g", 0.0693, 0.1763, 0.3065], ["Ca", "8g", 0.0701, 0.3162, 0.9383], ["P", "2a", 0, 0, 0], ["P", "8g", 0.1279, 0.2504, 0.6223], ["Se", "2c", 0, 0.5, 0.25]], "relaxed_in": "r²SCAN", "starting_structure": "a calculated one from the Alexandria database"}, "values": {"sites": {"Ca1": {"Vzz_1e21_V_per_m2": 1.4, "asymmetry": 0.83, "Vzz_axis": "at 80° to its shortest bond (to P)", "isotope": "43Ca", "quadrupole_coupling_size_MHz": 1.38, "highest_NQR_line_MHz": 0.274}, "Ca2": {"Vzz_1e21_V_per_m2": 0.96, "asymmetry": 0.64, "Vzz_axis": "at 23° to its shortest bond (to P)", "isotope": "43Ca", "quadrupole_coupling_size_MHz": 0.95, "highest_NQR_line_MHz": 0.195}, "P1": {"Vzz_1e21_V_per_m2": 1.84, "asymmetry": 0.0}, "P2": {"Vzz_1e21_V_per_m2": 2.41, "asymmetry": 0.27}, "Se": {"Vzz_1e21_V_per_m2": 4.02, "asymmetry": 0.0}}}, "ground_state": {"method": "r²SCAN", "program": "dft", "energy_above_hull_meV_per_atom": 32, "magnetic_order": "none"}, "notes_on_the_results": {"notes": ["At P1, P2 and Se, a coarser mesh of k-points may change the gradient by up to a quarter, or by 0.04 × 10²¹ V/m² where it is small.", "Where the asymmetry is near 1, Vzz's sign and axis say little.", "The remaining notes are on the crystal's structure and ground state.", "The ground state's Fermi level lies about 0.4 eV below a gap of about 2.1 eV, with 1 hole between them for every 14 atoms."]}, "run_times": {"this_property": ["r²SCAN single point with electric field gradients, 2 runs (14 atoms): 14 s (256 k-points) and 20 s (576 k-points) on 16 vCPUs (AMD EPYC)."]}}